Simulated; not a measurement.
{"formula": "CuF3", "space_group": "Im-3", "property": "band gap", "method": {"name": "HSE06, without phonons or spin–orbit coupling", "program": "dft", "known_error": "In our tests on 44 magnetic insulators of 3d metals, HSE06 missed the measured gap, mostly an edge of absorption, by 0.7 eV on average, and was usually too wide."}, "notes": ["Whether the gap is direct is judged in the zone of the magnetic cell, which is twice as large as the crystal's primitive cell and folds its bands.", "Excitations within a partly filled d shell can absorb light far below this gap.", "The remaining notes are on the crystal's structure and ground state.", "r²SCAN can choose the wrong magnetic order, or give one to a crystal that really has none."], "caution": "The crystal's structure or ground state is in some doubt; see the notes after the results.", "values": {"band_gap_eV": 3.67, "gap_type": "indirect", "least_direct_gap_eV": 3.78}, "structure": {"cell": {"a": 7.2}, "sites": [["Cu", "8c", 0.25, 0.25, 0.25], ["F", "24g", 0, 0.1943, 0.297]], "relaxed_in": "r²SCAN", "starting_structure": "a calculated one from the Open Quantum Materials Database"}, "ground_state": {"method": "r²SCAN", "program": "dft", "energy_above_hull_meV_per_atom": 12, "band_gap_eV": 1.8, "magnetic_order": "antiferromagnetic"}, "notes_on_the_results": {"notes": ["The remaining notes are on the crystal's structure and ground state.", "The crystal lies 12 meV per atom above another structure of this formula, one from our own calculations in space group R-3c."]}, "run_times": {"this_property": ["HSE06 single point with band energies (32 atoms, 3×3×3 k-mesh, bands at 5 k-points, spin-polarised): 93 s on 16 vCPUs (AMD EPYC)."]}}